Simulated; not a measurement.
{"formula": "CaLa3O4Se3", "space_group": "Amm2", "property": "optical response and colour of a metal", "method": {"name": "r²SCAN", "program": "dft", "known_error": "In our tests on 21 metals, its reflectance near 633 nm missed the measured one by 4 percentage points in the median, but by 19 to 28 in copper, TiN and AuAl₂, and in an earlier test by 38 in VN."}, "notes": ["The spectrum is that of independent particles, without local fields or spin–orbit coupling. The free electrons' damping isn't calculated, but taken as 0.1 eV. The transitions between bands are smeared by 0.1 eV, and their lifetimes, which would smooth peaks and dips, are left out.", "The lowest plasmon is taken as the first energy at which ε₁ rises through zero with an ε₂ under 2, or under 5 if that zero is sharp. The strongest peak of energy loss can lie far higher."], "caution": "Some of these results are doubtful; see the notes after them.", "values": {"unscreened_plasma_energy_of_free_electrons_eV": 3.13, "least_unscreened_plasma_energy_over_polarisations_eV": 0.19, "polarisation_of_plasmon_and_onset": "along a", "lowest_plasmon_eV": 3.39, "interband_onset_eV": null, "width_of_clear_window_above_plasmon_eV": 0.0, "reflectance_percent": {"450 nm": 26, "550 nm": 37, "633 nm": 39, "650 nm": 38}, "permittivity_at_633_nm": {"ε1": -1.7, "ε2": 1.5}, "interband_ε2": {"0.5 eV": 0.4, "0.75 eV": 0.43, "1 eV": 9.8, "1.25 eV": 10, "1.5 eV": 5.6, "2 eV": 1.1, "3 eV": 0.89, "5 eV": 4.2}, "plasmonic_quality_−ε1/ε2_at_633_nm": 1.1, "colour_CIELAB": {"L*": 67, "a*": -2, "b*": 13, "C*": 14}, "sunlight_absorbed_by_an_opaque_piece_percent": 67, "daylight_through_a_10_nm_film_percent": 73, "width_of_hyperbolic_range_eV": 1.01, "absorption_of_a_small_sphere_in_water_um2_per_um3": {"400 to 700 nm": 21, "700 to 1350 nm": 1.9}, "mean_interband_ε2_from_800_to_2500_nm": 5.9}, "structure": {"cell": {"a": 8.11, "b": 4.169, "c": 13.592}, "sites": [["Ca", "2a", 0, 0, 0], ["La", "2b", 0.5, 0, 0.0174], ["La", "4c", 0.2519, 0, 0.3432], ["O", "2a", 0, 0, 0.414], ["O", "2b", 0.5, 0, 0.4361], ["O", "4c", 0.2569, 0, 0.927], ["Se", "2b", 0.5, 0, 0.7017], ["Se", "4c", 0.1721, 0, 0.6599]], "relaxed_in": "r²SCAN", "starting_structure": "a calculated one, made by putting other elements into a structure from the Materials Project or the Crystallography Open Database and relaxing it with the learned potential PET-OMat"}, "ground_state": {"method": "r²SCAN", "program": "dft", "energy_above_hull_meV_per_atom": 43, "magnetic_order": "none"}, "notes_on_the_results": {"notes": ["A reflectance is a flat surface's at normal incidence, and the colour is that of its mirror reflection in daylight. They and ε are means over polarisations. The film is free-standing, and the sunlight is AM1.5G. The sphere is far smaller than the wavelength, and a value for a range is a mean over photon energy.", "The crystal is so anisotropic that the film is calculated from the whole tensor of ε, and not from its mean. The film's value is the daylight that passes through flat grains which are much wider than the wavelength, averaged over all their orientations, for unpolarised light that falls face on. A single crystal 10 nm thick would pass 56 to 93%, depending on its orientation. A film whose grains are far smaller than its thickness would pass 66%, by Bruggeman's effective medium. We haven't tested either model of the grains against a measured film, and grains of a size between them can give a value outside both.", "The free electrons' plasma energy is 3.13 eV (5.2 along a, 1.3 along b and 0.2 along c). The plasmon is given for light polarised along a, where the crystal conducts best. That polarisation's ε₁ first rises through zero at 0.88 eV, but with an ε₂ of 9.8 that is too damped to count as a plasmon. The lowest zero that is sharp, or has little loss, is the plasmon at 3.39 eV. By axis, the lowest plasmons are: 3.39 eV (a zero at 0.88 eV is too damped) along a, 0.61 eV along b and none under 8 eV along c.", "Up to 8 eV, the mean ε₂ of the transitions between bands has local peaks of 14 at 1.1 eV and 6.4 at 7.3 eV. For light polarised along a, the ε₂ of the transitions between bands is already over 1 at 0.3 eV, the lowest energy that is looked at, so no onset is given. But it falls under 1 higher up. Counting only energies below 5 eV, it stays there longest from 0.52 eV, and that stretch ends at 0.74 eV. It is over 1 at the plasmon, so no clear window, in which it would stay under 1, opens there.", "At 633 nm, by axis, ε is −15 + 4.2i along a, 4.6 + 0.12i along b and 5.0 + 0.35i along c. Depending on the polarisation, it reflects 88% along a, 13% along b and 15% along c, a contrast of 74 points by the unrounded values.", "Between 0.5 and 5 eV, a small sphere of it in water absorbs with its most prominent peak at 2.58 eV, where its cross-section for each volume is 47 μm² per μm³ and ε is −3.3 + 1.9i for the polarisation that absorbs most. The sphere's plasmon needs ε₁ near −3.5 and a small ε₂.", "From 1.73 eV to 2.74 eV the crystal is hyperbolic: ε₁ is negative for one polarisation and positive for another, and in both larger in size than ε₂. The loss matters least at 2.08 eV, where ε is −10 + 2.2i along a, 4.7 + 0.14i along b and 5.0 + 0.33i along c. Its lower end is set by the negative ε₁, and just beyond it ε is −15 + 15i along a. Its upper end is set by the negative ε₁, and just beyond it ε is −1.9 + 2.0i along a. The next widest such range is from 0.30 to 0.84 eV.", "Its free electrons move almost only along one direction. Such a metal often opens a gap by a Peierls distortion, which needs a larger cell or less symmetry than the relaxation allows. r²SCAN misplaces the f levels of La, so the transitions from or to them are unreliable."]}, "run_times": {"this_property": ["r²SCAN single point with independent-particle optics (11 atoms, 288 k-points, 107 empty bands): 42 min on 16 vCPUs (AMD EPYC)."]}}